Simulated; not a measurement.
{"formula": "InOBr", "space_group": "Pmmn", "property": "electronic permittivity and Born charges", "method": {"name": "HSE06 perturbation theory, with the ions held, on the structure from r²SCAN+rVV10", "program": "dft", "known_error": "In our tests of HSE06 on 19 crystals without moments, the electronic permittivity was typically 2% from the measured one, and at worst 35% too low."}, "notes": ["The indices and the reflectance, at normal incidence, hold well below the gap and above the vibrations, and the polarisability is by Clausius and Mossotti's relation. A single permittivity is a mean over directions, and the single index and the reflectance follow from the mean electronic permittivity. The principal indices are listed lowest first, and the birefringence is their spread.", "Tensors have x along a and y in the plane of a and b, and a Born tensor is that of the atom at its site's listed position, with a row for each direction of the field.", "The structure's stability wasn't tested in HSE06.", "The remaining notes are on the crystal's structure and ground state.", "The gap in r²SCAN+rVV10 is typically 20 to 30% too narrow, by our tests."], "structure": {"origin_choice": 2, "cell": {"a": 3.632, "b": 4.054, "c": 8.655}, "sites": [["In", "2a", 0.25, 0.25, 0.1145], ["O", "2b", 0.25, 0.75, 0.0379], ["Br", "2b", 0.25, 0.75, 0.66]], "relaxed_in": "r²SCAN+rVV10", "starting_structure": "a calculated one from the Materials Project"}, "values": {"electronic_permittivity": 3.73, "refractive_index": 1.93, "principal_refractive_indices": [1.832, 1.913, 2.044], "birefringence": 0.212, "reflectance_below_the_gap": 0.101, "electronic_polarisability_Å3_per_formula_unit": 7.25, "electronic_permittivity_tensor": [[4.18, 0, 0], [0, 3.36, 0], [0, 0, 3.66]], "born_charges_e": [{"site": "In", "mean": 3.26, "tensor": [[3.82, 0, 0], [0, 3.15, 0], [0, 0, 2.82]]}, {"site": "O", "mean": -2.21, "tensor": [[-2.17, 0, 0], [0, -2.7, 0], [0, 0, -1.78]]}, {"site": "Br", "mean": -1.05, "tensor": [[-1.65, 0, 0], [0, -0.45, 0], [0, 0, -1.05]]}]}, "ground_state": {"method": "r²SCAN+rVV10", "program": "dft", "energy_above_hull_meV_per_atom": 0, "magnetic_order": "none"}, "notes_on_the_results": {"notes": ["Light that passes straight through the layers has indices of 1.832 and 2.044, which differ by 0.212."]}, "run_times": {"this_property": ["HSE06 single point (6 atoms, 40 k-points): 7 s on 16 vCPUs (Intel Xeon).", "HSE06 DFPT permittivity and Born charges with their ground state (6 atoms, 40 k-points, 256-point k-mesh for the field's response in a reduced basis, 480-point k-mesh for the sum of the electric susceptibility, 24-point k-mesh for the exact exchange in that response): 14 min on 16 vCPUs (Intel Xeon).", "Together these used 3.7 vCPU-hours."]}}